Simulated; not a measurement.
{"formula": "CsSnF3", "space_group": "Pnma", "property": "refractive index and optical absorption", "method": {"name": "r²SCAN by independent particles, moved to HSE06's gap, without excitons, local fields, phonons or spin–orbit coupling", "program": "dft", "known_error": "In our tests on 54 crystals with direct gaps over 1.2 eV, it missed the refractive index measured below the gap by 3% on average, while Abbe numbers were about a quarter too high, and absorption near the edge was often only half the measured."}, "notes": ["The onsets rest on HSE06's gap, which is too narrow in such halides, and leave out excitons, which lower a real edge and so take back part of that error. In our tests on five, that gap lay from 1.5 eV under the measured edge of absorption to 0.3 above it.", "Coordinates of k are in the reciprocal axes of the conventional cell.", "The remaining notes are on the crystal's structure and ground state.", "The gap of a halide in r²SCAN is typically 25 to 35% too narrow, by our tests."], "values": {"refractive_index_at_long_wavelengths": 1.66, "electronic_permittivity": 2.77, "refractive_index_at_589_nm": 1.7, "refractive_index_at_589_nm_by_polarisation": {"along a": 1.65, "along b": 1.73, "along c": 1.72}, "birefringence_at_long_wavelengths": 0.065, "birefringence_at_589_nm": 0.081, "abbe_number": 25, "onset_of_direct_absorption_at_1_per_μm_eV": 4.77, "onset_above_band_gap_eV": 0.05, "onset_of_direct_absorption_at_10_per_μm_eV": 4.83, "direct_absorption_at_589_nm_per_μm": 0, "efficiency_of_an_ideal_solar_cell_0.5_μm_thick_by_direct_absorption_percent": 0.0}, "structure": {"cell": {"a": 6.824, "b": 4.467, "c": 14.676}, "sites": [["Cs", "4c", 0.0408, 0.25, 0.1453], ["Sn", "4c", 0.451, 0.25, 0.8873], ["F", "4c", 0.0965, 0.25, 0.3663], ["F", "4c", 0.1879, 0.25, 0.9522], ["F", "4c", 0.2936, 0.25, 0.7688]], "relaxed_in": "r²SCAN", "starting_structure": "a measured one from the Crystallography Open Database"}, "ground_state": {"method": "r²SCAN", "program": "dft", "energy_above_hull_meV_per_atom": 10, "magnetic_order": "none"}, "notes_on_the_results": {"notes": ["Every transition is moved up by 0.60 eV, which makes the least direct gap 4.74 eV, as in HSE06. That is also its band gap, to within 0.02 eV.", "The transition across r²SCAN's least direct gap, at a point near k = (0, 0.45, 0), is forbidden or nearly so: its Kane energy 2|p|²/m is under 0.01 eV. The first transition at that point whose mean Kane energy is 1 eV or more lies 0.10 eV higher. But absorption is strong just above that gap, so the transition across the least direct gap doesn't describe the edge.", "Some polarisation reaches 1 per μm at 4.76 eV, and at 5.11 eV all of them do, a spread of 0.34 eV. By axis, it is first reached at 5.11 eV along a, 4.77 eV along b and 4.76 eV along c.", "Up to 12 eV, the mean ε₂, smoothed, has peaks of 3.9 at 5.3 eV, 2.3 at 6.9 eV and 1.7 at 9.2 eV.", "The remaining notes are on the crystal's structure and ground state.", "The crystal's relaxation began in space group P2_1/c with 20 atoms in the primitive cell, and ended within 0.03 Å of the higher symmetry of space group Pnma."]}, "run_times": {"this_property": ["HSE06 single point with band energies (20 atoms, 18 k-points, bands at 8 k-points): 34 s on 16 vCPUs (AMD EPYC).", "r²SCAN single point with independent-particle optics, 2 runs (20 atoms, 40 k-points): 51 s (1 k-point for the optics, 43 empty bands) and 42 min (84 empty bands) on 4 vCPUs (AMD EPYC).", "Together these used 3.0 vCPU-hours."]}}